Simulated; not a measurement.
{"formula": "CaPuI6", "space_group": "R-3", "property": "band gap", "method": {"name": "HSE06, without phonons or spin–orbit coupling", "program": "dft", "known_error": "We have no test on such magnets, and in our tests on four magnetic dioxides of actinides HSE06 missed the measured gap by 0.3 eV on average."}, "notes": ["The least direct gap is taken within one spin.", "HSE06's band edges were sought on its k-mesh, at points where the ground state's bands lie at or near their edges, and where its own levels pointed to a narrower gap. So a place that symmetry doesn't fix is usually taken from those bands, and is only rough.", "Spin–orbit coupling, which is left out, splits a partly filled f shell, and may change this gap markedly.", "Coordinates of k are in the reciprocal axes of the conventional cell.", "The remaining notes are on the crystal's structure and ground state.", "A partly filled 5f shell has several states in r²SCAN, and a calculation can end in one that is up to 0.1 eV per atom above the lowest, with another gap and another ranking of the magnetic orders.", "r²SCAN puts the filled 5f levels of plutonium too high and the empty ones too low, so the real gap may be much wider than r²SCAN's, as it was by 1.5 to 2 eV in our tests of three dioxides.", "r²SCAN+rVV10 can choose the wrong magnetic order, or give one to a crystal that really has none."], "caution": "The crystal's structure or ground state is in some doubt; see the notes after the results.", "values": {"band_gap_eV": 1.2, "gap_type": "indirect, but nearly direct", "valence_top_at": "near k = (0.2, 0.2, 0)", "conduction_bottom_at": "zone-boundary point k = (0, 0, 1.5)", "least_direct_gap_eV": 1.21, "least_direct_gap_at": "zone-boundary point k = (0, 0, 1.5)", "band_gap_with_spin_orbit_eV": null}, "structure": {"cell": {"a": 7.422, "c": 20.954}, "sites": [["Ca", "3a", 0, 0, 0], ["Pu", "3b", 0, 0, 0.5], ["I", "18f", -0.0035, 0.3462, 0.0837]], "relaxed_in": "r²SCAN+rVV10", "starting_structure": "a guess, made by putting other elements into a known structure and scaling its cell"}, "ground_state": {"method": "r²SCAN+rVV10", "program": "dft", "energy_above_hull_meV_per_atom": 58, "band_gap_eV": 0.44, "band_gap_with_spin_orbit_eV": 0.43, "magnetic_order": "ferromagnetic", "kind_of_order_is_decided_in_this_method": false}, "notes_on_the_results": {"notes": ["Both edges belong to the majority spin.", "HSE06 with spin–orbit coupling isn't set up here for magnets. The change that the coupling makes in r²SCAN+rVV10 would leave a gap of 1.19 eV, but what it does to this partly filled shell there needn't hold in HSE06.", "The remaining notes are on the crystal's structure and ground state.", "The ground state's moments on plutonium are the spins alone, without the orbital moments that spin–orbit coupling brings. The real moments on plutonium, and their order, may be quite different, or they may vanish.", "The magnetic order is undecided, since the lowest states are too close to rank with confidence.", "The gap depends on the order: in r²SCAN+rVV10 and on the same k-points, another state, with opposed spins and no net moment, has a gap that is 0.09 eV wider."]}, "run_times": {"this_property": ["HSE06 single point with band energies, 2 runs (8 atoms, 25 k-points, bands at 4 k-points, spin-polarised): 6.1 to 10 min each on 16 vCPUs (Intel Xeon).", "PBEsol+U single point, 2 runs (8 atoms, 2×2×2 k-mesh, spin-polarised): 22 to 66 s each on 4 vCPUs (Intel Xeon).", "PBEsol+U search for the lowest filling of the orbitals (8 atoms, 2×2×2 k-mesh, spin-polarised, light settings): 4.5 min on 4 vCPUs (Intel Xeon).", "Together these used 4.8 vCPU-hours."]}}